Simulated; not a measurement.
{"formula": "Gd2Si0.375Ge0.625O5", "space_group": "P2_1/c", "property": "random alloy", "of": {"alloy": "Gd2Si1-xGexO5", "x": 0.625}, "method": {"name": "r²SCAN on a special quasirandom cell of 128 atoms, at 0 K and without the entropy of mixing; the gap is HSE06's without spin–orbit coupling, from that cell's highest filled level to its lowest empty one", "program": "The DFT code, and icet 4.0 for the arrangement", "known_error": "In our tests on crystals other than halides to which it gave 4 to 6 eV, HSE06 missed 14 measured band gaps by 0.4 eV on average, nearly always too narrow, and 28 edges of absorption by as much, either way."}, "notes": ["The gap is that of one small arrangement, whose outermost levels may lie on a few atoms, so it can differ in a larger cell.", "In our tests two codes' mixing energies differed by up to 1.3 meV per atom, which here would be 0.04 eV in the interaction parameter.", "r²SCAN can choose the wrong magnetic order for an end member, or give one to a crystal that really has none.", "The distances are means over each shared site's 4 nearest atoms."], "values": {"band_gap_eV": 5.91, "mixing_energy_meV_per_atom": 4.0, "interaction_parameter_eV_per_shared_site": 0.138, "formation_energy_eV_per_atom": -3.269, "net_spin_moment_μB_per_atom": 0.0, "mean_sizes_of_spin_moments_in_atomic_spheres_μB": {"Gd": 6.86}, "density_g_per_cm3": 6.98, "volume_Å3_per_atom": 13.4, "volume_above_vegards_law_percent": 0.1, "mean_nearest_neighbour_distances_Å": {"Si–O": 1.64, "Ge–O": 1.75}}, "structure": {"cell": {"a": 9.266, "b": 7.044, "c": 6.827, "beta": 105.72}, "sites": [["Gd", "4e", 0.0259, 0.1265, 0.2322], ["Gd", "4e", 0.3718, 0.1369, 0.0549], [{"Si": 0.375, "Ge": 0.625}, "4e", 0.3006, 0.5898, 0.0264], ["O", "4e", 0.1121, 0.6345, 0.9924], ["O", "4e", 0.1122, 0.1178, 0.9376], ["O", "4e", 0.2881, 0.0777, 0.3355], ["O", "4e", 0.3834, 0.054, 0.7251], ["O", "4e", 0.3929, 0.7111, 0.5071]], "relaxed_in": "r²SCAN", "starting_structure": "one between the relaxed Gd2SiO5 and Gd2GeO5, both begun in the structure of Gd2SiO5, which is a calculated one from the Materials Project"}, "ground_state": {"method": "r²SCAN", "program": "dft", "energy_above_hull_meV_per_atom": 4}, "notes_on_the_results": {"notes": ["Gd2GeO5 keeps this space group, but differs much from Gd2SiO5 in its atoms' places or its cell's shape, and the mixing energy and Vegard's law are taken from that form.", "The cell's spins were started in the antiferromagnetic order that was found for Gd2GeO5. No other start was tried, so a lower state may exist, and a real alloy's spins may be disordered. The mixing energy is taken from each end member's own lowest state, which for Gd2SiO5 is antiferromagnetic.", "The structure is the supercell's average, in Gd2SiO5's symmetry, and the atoms lie up to 0.20 Å from its sites. A learned potential took the relaxation's first steps, and DFT finished it.", "The formation energy is relative to ferromagnetic hcp Gd, diamond Ge, diamond Si and O₂ molecules."]}, "run_times": {"this_property": ["The learned potential PET-OMat, first guess at the structure, which DFT may not use, 2 runs (32 atoms): 11 to 14 s each on 4 vCPUs (AMD EPYC).", "r²SCAN single point, 56 runs (spin-polarised): from 9 s (32 atoms, 24 k-points) to 81 s (32 atoms, 96 k-points) on 16 vCPUs, summing to 17 min.", "r²SCAN relaxation (32 atoms, 24 k-points, spin-polarised, 7 steps): 25 s on 16 vCPUs (AMD EPYC).", "r²SCAN single point with band energies, 2 runs (32 atoms, 96 k-points, spin-polarised): 60 s (bands at 26 k-points) and 1.7 min (bands at 85 k-points) on 16 vCPUs (AMD EPYC).", "r²SCAN single point, 58 runs (spin-polarised): from 11 s (32 atoms, 24 k-points, light settings) to 14 min (128 atoms, 3×3×3 k-mesh) on 16 vCPUs (Intel Xeon), summing to 40 min.", "r²SCAN relaxation, 4 runs (spin-polarised): from 17 s (32 atoms, 24 k-points, 2 steps) to 7.9 min (128 atoms, 8 k-points, 6 steps) on 16 vCPUs (Intel Xeon), summing to 9.3 min.", "r²SCAN single point with band energies, 6 runs (spin-polarised): from 92 s (32 atoms, 90 k-points, bands at 5 k-points) to 23 min (128 atoms, 3×3×3 k-mesh, bands at 37 k-points) on 16 vCPUs (Intel Xeon), summing to 81 min.", "The learned potential PET-OMat, relaxations of the shaken end members, with the choice of their supercell (128 atoms): 54 s on 4 vCPUs (Intel Xeon).", "icet and the learned potential PET-OMat, search for a special quasirandom structure, and its relaxation to start DFT from (128 atoms): 66 s on 4 vCPUs (Intel Xeon).", "HSE06 single point with band energies (128 atoms, 4 k-points, bands at 3 k-points, spin-polarised): 13 min on 32 vCPUs (Intel Xeon).", "Together these used 47 vCPU-hours.", "Its runs, timed or not, include those on its pure end members."]}}